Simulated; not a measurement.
{"title": "V dissolved in ZrB₂", "series": ["Guests in ZrB₂, between the sites", "Guests in ZrB₂, on the Zr site", "V in conducting borides, oxides and phosphides, between the sites", "V in conducting borides, oxides and phosphides, on a metal's site"], "method": "Plane-wave PAW DFT in our DFT code, in a neutral periodic cell of the ideal crystal, of fixed size, at 0 K, with no zero-point energy or spin–orbit coupling. The learned potential PET-OMat-S 1.0 proposed starting structures, and gives none of the values. r²SCAN relaxed them with quicker settings: a 2×2×2 k-mesh, a smearing of 0.2 eV, coarser grids, larger cores for a host's late metals, and plane waves that fade out around 390 eV. r²SCAN's energies are single points at those structures, on a 5×5×5 mesh (interpolated from a coarser one) with that cutoff at 390 eV and a search for lower electronic and magnetic states, and are extrapolated from a smearing of 0.1 eV to none. PBEsol, RPBE and optB86b-vdW gave single points on the coarse mesh, with spin only where r²SCAN has moments and with those structures stretched to each one's own lattice, and take r²SCAN's correction for the mesh.", "definitions": "A solution energy is that of putting one guest atom in the crystal, and is positive where that costs energy. The guest comes from body-centred cubic V. A removed host atom goes to a reservoir at either of two limits. Each is where the host meets that pure element (hexagonal close-packed Zr; α-rhombohedral B) or, if that comes first, where the other element's vacancies cost nothing. Each method has its own limits, which are named as in r²SCAN. These are outer bounds, which ignore antisites, the host's other compounds and any that the guest would form. A relaxation volume is by how much the defect would swell the crystal at a fixed shape (which the bulk modulus also assumes), from the cell's pressure. The strain energy is roughly what that swelling would take off the solution energy, and hasn't been taken off. A route's highest saddle includes the making of any vacancy, and so is its activation energy in equilibrium, along its easiest direction. Routes and sites that aren't listed aren't compared, and may be lower.", "known_errors": "These solution energies haven't been checked against measurements. Interstitials' barriers in compounds haven't been checked against measurements. In compounds, activation energies were on average 51% off the measured ones, and 9 of 10 were too high. That misses our mark for the values. In tests, a final mesh 1.6 times as dense moved 9 solution energies by 0.03 eV on average (0.9% of their size, and 0.06 eV at most). Cells of twice the size moved 15 solution energies by 0.05 eV on average (1.4% of their size, and 0.19 eV at most). VASP in our DFT code's place moved 9 solution energies by 0.01 eV on average (0.3% of their size, and 0.03 eV at most).", "doubts": ["Some of these results are doubtful; see the notes after them."], "host": {"name": "ZrB₂", "structure": "AlB₂ type", "space_group": "P6/mmm (191)", "r²SCAN lattice constants, Å": [3.168, 3.168, 3.551], "r²SCAN bulk modulus, GPa": 243, "supercell": "192 sites, at least 12.67 Å from their images", "formation energy, eV per atom": {"r²SCAN": -1.07, "PBEsol": -1.08, "RPBE": -1.0, "optB86b-vdW": -1.05}, "r²SCAN mean Bader charges, e": {"Zr": 1.65, "B": -0.83}, "r²SCAN chemical potentials, in eV from the pure elements'": {"Zr-rich": {"Zr": 0.0, "B": -1.6}, "B-rich": {"Zr": -3.2, "B": 0.0}}}, "sites": {"on the Zr site": {"solution energy, eV": {"against pure Zr": {"r²SCAN": 1.87, "PBEsol": 1.9, "RPBE": 1.76, "optB86b-vdW": 1.89}, "Zr-rich": {"r²SCAN": 1.87, "PBEsol": 1.9, "RPBE": 1.76, "optB86b-vdW": 1.89}, "B-rich": {"r²SCAN": -1.33, "PBEsol": -1.34, "RPBE": -1.23, "optB86b-vdW": -1.27}}, "agreement": "r²SCAN, PBEsol, RPBE and optB86b-vdW put its value against pure Zr from 1.76 to 1.90 eV, a spread of 7% of r²SCAN's value.", "in r²SCAN": {"guest's nearest atoms' distances, Å": {"B": [2.51, 2.51, 2.51, 2.51, 2.51, 2.51, 2.51, 2.51, 2.51, 2.51, 2.51, 2.51], "Zr": [3.15, 3.15, 3.15, 3.15, 3.15, 3.15]}, "guest's Bader charge, e": 1.25, "guest's Bader volume, Å³": 10.0, "guest's moment, μB": 0.89, "relaxation volume, Å³": -6.0, "those distances in the perfect crystal, Å": {"B": [2.55, 2.55, 2.55, 2.55, 2.55, 2.55, 2.55, 2.55, 2.55, 2.55, 2.55, 2.55], "Zr": [3.17, 3.17, 3.17, 3.17, 3.17, 3.17]}, "guest's distance from the site, Å": 0.0, "largest move of a host atom, Å": 0.04, "strain energy of the fixed cell, eV": 0.01, "atoms around the guest (x y z from it, Å)": "B -1.56 -0.90 -1.75; B 0.00 1.80 -1.75; B 0.00 -1.80 -1.75; B 1.56 0.90 1.75; B 0.00 1.80 1.75; B 1.56 0.90 -1.75; B 0.00 -1.80 1.75; B -1.56 -0.90 1.75; B -1.56 0.90 -1.75; B 1.56 -0.90 1.75; B 1.56 -0.90 -1.75; B -1.56 0.90 1.75; Zr 1.58 -2.73 0.00; Zr -1.57 2.73 0.00; Zr 3.15 0.00 0.00; Zr -3.15 0.00 0.00; Zr 1.58 2.73 0.00; Zr -1.58 -2.73 0.00"}}, "added, as an interstitial": {"solution energy, eV": {"r²SCAN": 9.97, "PBEsol": 10.08, "RPBE": 9.78, "optB86b-vdW": 9.91}, "agreement": "r²SCAN, PBEsol, RPBE and optB86b-vdW put it from 9.78 to 10.08 eV, a spread of 3% of r²SCAN's value.", "in r²SCAN": {"form": "The guest lies off the sites, 1.09 Å from the nearest. Empty or shared site: Zr (1.1 Å from the guest). An atom of Zr lies off the sites, 1.9 Å from the guest.", "guest's nearest atoms' distances, Å": {"Zr": [1.9], "B": [2.09, 2.09, 2.09, 2.09, 2.09, 2.09]}, "guest's Bader charge, e": 0.57, "guest's Bader volume, Å³": 9.1, "guest's moment, μB": 0.0, "relaxation volume, Å³": 21.4, "atoms around the guest (x y z from it, Å)": "Zr 0.00 0.00 -1.90; B 1.64 0.95 0.87; B 0.00 1.90 0.87; B 0.00 -1.90 0.87; B -1.64 -0.95 0.87; B 1.64 -0.95 0.87; B -1.65 0.95 0.87; Zr 0.00 0.00 2.64; Zr 3.09 0.00 -1.09; Zr -1.55 2.68 -1.09; Zr 1.54 -2.68 -1.09; Zr -3.09 0.00 -1.09; Zr 1.55 2.68 -1.09; Zr -1.55 -2.68 -1.09", "strain energy of the fixed cell, eV": 0.18}}}, "compared": {"Zr-rich": {"lowest of these sites": {"r²SCAN": "Zr site", "PBEsol": "Zr site", "RPBE": "Zr site", "optB86b-vdW": "Zr site"}, "each route's highest saddle over the guest on its lowest site, eV": {"as an interstitial": {"r²SCAN": 9.18, "PBEsol": 9.12, "RPBE": 9.11, "optB86b-vdW": 8.98}, "by Zr vacancies": {"r²SCAN": 10.46, "PBEsol": 11.11, "RPBE": 10.09, "optB86b-vdW": 10.59}}, "lowest of these routes": {"r²SCAN": "as an interstitial", "PBEsol": "as an interstitial", "RPBE": "as an interstitial", "optB86b-vdW": "as an interstitial"}}, "B-rich": {"lowest of these sites": {"r²SCAN": "Zr site", "PBEsol": "Zr site", "RPBE": "Zr site", "optB86b-vdW": "Zr site"}, "each route's highest saddle over the guest on its lowest site, eV": {"as an interstitial": {"r²SCAN": 12.38, "PBEsol": 12.36, "RPBE": 12.1, "optB86b-vdW": 12.14}, "by Zr vacancies": {"r²SCAN": 7.26, "PBEsol": 7.87, "RPBE": 7.1, "optB86b-vdW": 7.43}}, "lowest of these routes": {"r²SCAN": "by Zr vacancies", "PBEsol": "by Zr vacancies", "RPBE": "by Zr vacancies", "optB86b-vdW": "by Zr vacancies"}}}, "notes_on_the_results": {"doubts": ["The route as an interstitial has doubts, which its own record lists.", "The route by Zr vacancies has doubts, which its own record lists."]}, "run_times": ["r²SCAN relaxation of the perfect supercell, in our DFT code (192 atoms): 78 s on 16 vCPUs (AMD EPYC).", "r²SCAN single points at the full cutoff, on the fine mesh with a search for lower electronic states, and on the coarse mesh, in our DFT code (192 atoms): 706 s on 16 vCPUs (Intel Xeon).", "single points in PBEsol, RPBE, optB86b-vdW, in our DFT code (192 atoms): 275 s on 8 vCPUs (AMD EPYC).", "relaxations of a reference crystal or molecule in each functional, in our DFT code, 8 runs (1 to 36 atoms): 5 to 49 s each on 8 vCPUs (AMD EPYC).", "a search for single sites' forms with the learned potential PET-OMat-S 1.0, which only proposes structures (192 atoms): 109 s on 4 vCPUs (Intel Xeon).", "r²SCAN relaxations of one site, in our DFT code (192 atoms): 431 s on 8 vCPUs (AMD EPYC 9755).", "r²SCAN single points at the full cutoff, on the fine mesh with a search for lower electronic states, and on the coarse mesh, in our DFT code, 5 runs (192 to 193 atoms): 25 to 34 s each on one H100.", "single points in PBEsol, RPBE, optB86b-vdW, in our DFT code, 2 runs (192 to 193 atoms): 39 to 42 s each on one H100.", "a search for forms and paths with the learned potential PET-OMat-S 1.0, which only proposes structures (193 atoms): 1,342 s on 8 vCPUs (Intel Xeon).", "a stretch of the search for the lowest path, which is many r²SCAN relaxations and elastic bands, in our DFT code (193 atoms): 897 s on one H100."]}